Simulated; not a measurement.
{"formula": "Ti4InBi", "space_group": "Cmmm", "property": "magnetic moments under pressure", "method": {"name": "r²SCAN, from cells of slightly less and more volume with the shape and atoms relaxed, at 0 K", "program": "dft", "known_error": "In our tests of r²SCAN on three strongly magnetic metals, the net moment's fall with pressure was within 12% of the measured one in two of them, but three times too small in YFe₂, and in 29 crystals whose d ln m/d ln V was 1 or more, another meta-GGA found no magnetic order in half, and typically differed by a factor of two in the rest."}, "notes": ["The values leave out spin–orbit coupling."], "caution": "The crystal's structure or ground state is in some doubt; see the notes after the results.", "structure": {"cell": {"a": 4.989, "b": 9.339, "c": 4.883}, "sites": [["Ti", "4i", 0, 0.3244, 0], ["Ti", "4j", 0, 0.1719, 0.5], ["In", "2a", 0, 0, 0], ["Bi", "2c", 0.5, 0, 0.5]], "relaxed_in": "r²SCAN", "starting_structure": "a calculated one from the Open Quantum Materials Database"}, "values": {"log_moment_slope_with_log_volume": 4.08, "hydrostatic_bulk_modulus_GPa": 99.0}, "ground_state": {"method": "r²SCAN", "program": "dft", "energy_above_hull_meV_per_atom": 57, "magnetic_order": "antiferromagnetic", "kind_of_order_is_decided_in_this_method": false}, "notes_on_the_results": {"notes": ["With 2% less and more volume (steps of 0.02 in ln V), and the shape and atoms relaxed, in the same magnetic order, the pressure changes by +2.07 and −1.89 GPa, which is a bulk modulus of 99.0 GPa. Each 1% of volume changes a by 0.39%, b by 0.41% and c by 0.21%.", "The integral of the spin density's size, which is 0.58 μB per atom, changes by −8.50% when squeezed and by +7.81% when stretched, so d ln m/d ln V is 4.08.", "The remaining notes are on the crystal's structure and ground state.", "The magnetic order is undecided, since the lowest states are too close to rank with confidence. DFT often gives a metal weak moments that the real one lacks, so this one's may not be real."]}, "run_times": {"this_property": ["r²SCAN relaxation in a fixed cell, 8 runs (6 atoms, 800 k-points, spin-polarised): from 17 s (1 step) to 65 s (3 steps) on 16 vCPUs, summing to 6.1 min."]}}